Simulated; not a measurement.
{"property": "capture of carriers at a defect's level", "host": "wurtzite GaN", "formula": "GaN", "space_group": "P6_3mc", "defect": "Ge on a site of Ga next to a vacancy of N", "symbol": "Ge_Ga–v_N", "level": "(+2/+1)", "series": ["Capture at the levels of Ge_Ga–v_N in wurtzite GaN", "Capture at the (+2/+1) level of Ge_Ga in wurtzite GaN, alone and with a neighbouring defect", "Capture at the (+2/+1) level of v_N in wurtzite GaN, alone and with a neighbouring defect"], "method": "Every value is calculated by DFT, and not measured, in our plane-wave PAW DFT code. Each is under its method's name: the screened hybrid HSE06; DD-r²SCAN, which is r²SCAN with a share of 1/ε∞ = 0.184 of unscreened exact exchange; the middle-range hybrid HISS; or plain r²SCAN, whose gap is too narrow. The cell has 156 sites, on r²SCAN's lattice, with one mean-value k-point and smooth cutoffs centred on 480 eV (HSE06 and HISS) and 510 eV (DD-r²SCAN and r²SCAN). Each charge's start came from a search of many sites, shapes and spins in r²SCAN and HSE06, on an earlier build. HSE06 relaxed those starts. To find two states that a downhill path joins, one charge's structure is then given the other charge and relaxed. Each method relaxed both states at those spins, and followed each along the line through the minima, with closed shells kept unpolarised. Lower electronic states were searched for at both minima's structures, and not at the other points. The points take a looser SCF tolerance than the default, which moved a test's energy by under 0.2 meV. Where the carrier leaves its orbital on the defect, the difference of the two curves is extended as a straight line. Levels have Kumagai and Oba's correction (Phys. Rev. B 89, 195205), and count from that method's own band edges. The ions beyond the cell are added, as a second vibration that a point charge displaces, to the relaxation energies, Huang–Rhys factors, light, barriers and cross-sections. Cross-sections follow Alkauskas, Yan and Van de Walle (Phys. Rev. B 90, 075202), on each method's anharmonic curves. All take HSE06's electron–phonon coupling with the bands within 26 meV of the edge, uncorrected for the cell's charge, and a point charge's Sommerfeld factor at HSE06's harmonic mean mass. That analysis is by our own code. There is no spin–orbit coupling, dispersion term, vibrational entropy or narrowing of the gap by vibrations.", "lab_check": {"result": "This kind missed most of the marks that were set before it was compared with measurements. Only its levels passed. The figures are HSE06's, mostly for Si, Ge and GaN, and no gate oxide or silicon nitride was checked.", "levels": "Passed in HSE06 and DD-r²SCAN, and missed in the other two. 55 of 57 were found, and missed by 0.13 eV on average (10% of the gap), and by up to 0.67. DD-r²SCAN's missed by 0.13, HISS's by 0.18 and r²SCAN's by 0.28. Differences within a host missed by 0.14 eV, which is 90% of their mean size, though those over 0.2 eV had the right sign in 93% of pairs. The only three in oxides (Ga₂O₃ and ZnO) were all about 0.4 eV too shallow (34 to 71% of their depth). HSE06's gaps of GaN and AlN are 8% too narrow, and the other hybrids' 5 to 16% too wide. Oxides' gaps may be further off.", "relaxation_energies": "Missed. 20 were too large by 0.17 eV on average (53% of the measured mean), as an offset and not a factor, and the other hybrids' were larger still. In GaN about 0.07 eV of that comes from how the measured ones are defined. Changes within a host were good to 28%, and those over 0.1 eV had the right sign in 96% of pairs. Ten phonon energies were 37% too low, largely as they leave out the ions beyond the cell.", "light": "Missed. All 16 energies were too low, by 0.45 eV on average (17%; DD-r²SCAN's missed by 12% and HISS's by 11%) and by up to 1.3 in ZnO, though changes over 0.2 eV within a host all had the right sign. Ten widths in GaN were within 11% on average, but their order was unreliable.", "cross_sections": "Missed badly. 30 of 44 got a value. The 16 that release under three times their relaxation energy were off by a median factor of 10, and by up to 10⁵. The other 14 were off by a median factor of about 6,000, and by up to 10¹⁰ or more, nearly all too low, as were all 7 at attractive centres.", "barriers": "Missed. The cross-sections' own had a value for only 11, which missed by 0.02 eV on average, or as much as their size. Of the 16 classical barriers on the curves, 8 were under 0.1 eV, and the rest were 0.12 to 2.3 eV. So a high barrier or a small cross-section here doesn't show that the real capture is slow."}, "known_error": "A random sample, of 69 levels of 25 defects, was repeated in HSE06 in a cell about twice as large, at one k-point. In gaps over 2 eV the levels moved by 0.3% of the gap on average, the relaxation energies by 1.5% of their mean and the barriers by 5% of theirs. In narrower gaps those were 1.3%, 7% and 27%, the last mostly in a few cases. Cross-sections typically moved under twofold, but at worst by over 10⁵ (in Ge). By the later, fuller set of those repeats, about one in nine distances between the minima, and one in seven Huang–Rhys factors, moved by 10% or more. Searching 26 crossings in all coordinates changed their barriers by about 20% of their mean, and lowered 5 by over 0.1 eV. In a small cell, VASP's HSE06 repeated 172 sums of the two relaxation energies to 0.3% of their mean in the wider gaps, and to 0.5% in the narrower. In one more it ended in another electronic state, and was 55% higher. A barrier that rests on an extended curve is rough. Searching 61 defects again, with three times the random moves, found a lower state at 7 of their 183 stable charges (4%).", "definitions": "Q is the mass-weighted distance along the straight line from the higher charge's minimum (x = 0) to the lower's (x = 1). A charge's relaxation energy is its energy at the other's structure above its own minimum. Its phonon energy is from the cell's curvature along Q about that minimum, and its Huang–Rhys factor counts the phonons in its relaxation. A barrier on the curves is the least classical energy at which the two states meet, with the carrier at its band's edge. Tunnelling or a crossing off the line can make a real activation energy far lower, and a repulsive centre's field adds to it. Marcus's is (released − λ)²/4λ, for the mean relaxation energy λ, where the two are within twofold. A capture is inverted if it releases more than the final charge's relaxation energy. Light's energies are vertical ones, between the level and that band's edge. They're given where they lie in the gap and both charges keep the carrier on the defect, and don't show that it glows. A width is at half height, for a Gaussian. It takes one vibration along the line for all those in the cell, and so is narrower than they would give wherever soft and stiff ones both take part. A cross-section is for direct capture by many phonons alone, into one final structure, and is the coefficient over √(3kT/m), with the density-of-states mass. It leaves out capture through excited or hydrogen-like states, other vibrations, Auger capture and light, so a real one can be far larger. The carrier is taken to be in its band, though many oxides trap holes by themselves. A host's atom between the sites, with an empty site beside it, has sometimes just swung aside by about 1 Å, with its bonds whole. A small v is a vacancy.", "notes_with_values_in_HSE06_unless_they_name_another_method": ["Some of these results are doubtful; see the notes after them."], "band_gap_eV": {"HSE06": 3.21, "DD-r²SCAN": 3.69, "HISS": 4.06, "r²SCAN": 2.36}, "level_above_valence_band_eV": {"HSE06": 2.24, "DD-r²SCAN": 2.44, "HISS": 2.74, "r²SCAN": 1.59}, "distance_between_the_minima_u½Å": {"HSE06": 3.63, "DD-r²SCAN": 3.78, "HISS": 3.78, "r²SCAN": 3.61}, "longest_move_of_an_atom_Å": {"HSE06": 0.23, "DD-r²SCAN": 0.25, "HISS": 0.24, "r²SCAN": 0.23}, "part_of_each_relaxation_energy_from_ions_beyond_the_cell_eV": 0.14, "states": [{"charge": 2, "net_spin_μB": 0, "structure_in_HSE06": "One Ge lies on a 4-fold site of Ga, with 3 N at 1.91 to 1.92 Å. A 4-fold site of N is empty, 1.81 Å from the Ge.", "relaxation_energy_eV": {"HSE06": 0.75, "DD-r²SCAN": 0.78, "HISS": 0.84, "r²SCAN": 0.69}, "phonon_energy_meV": {"HSE06": 20, "DD-r²SCAN": 19, "HISS": 20, "r²SCAN": 19}, "Huang_Rhys_factor": {"HSE06": 33.0, "DD-r²SCAN": 35.0, "HISS": 36.0, "r²SCAN": 31.0}}, {"charge": 1, "net_spin_μB": 1, "structure_in_HSE06": "One Ge lies on a 4-fold site of Ga, with 3 N at 1.92 to 1.93 Å. A 4-fold site of N is empty, 1.93 Å from the Ge.", "relaxation_energy_eV": {"HSE06": 0.77, "DD-r²SCAN": 0.82, "HISS": 0.85, "r²SCAN": 0.73}, "phonon_energy_meV": {"HSE06": 21, "DD-r²SCAN": 21, "HISS": 21, "r²SCAN": 20}, "Huang_Rhys_factor": {"HSE06": 32.0, "DD-r²SCAN": 34.0, "HISS": 35.0, "r²SCAN": 31.0}}], "electron_capture": {"reaction": "Ge_Ga–v_N(+2) + e⁻ → Ge_Ga–v_N(+1)", "centre": "attractive", "energy_released_eV": {"HSE06": 0.97, "DD-r²SCAN": 1.25, "HISS": 1.31, "r²SCAN": 0.77}, "barrier_rests_on_an_extended_curve_in": "HSE06, DD-r²SCAN, HISS and r²SCAN", "barrier_on_the_curves_eV": {"HSE06": 0.01, "DD-r²SCAN": 0.06, "HISS": 0.06, "r²SCAN": 0.0}, "Marcus's_barrier_eV": {"HSE06": 0.01, "DD-r²SCAN": 0.06, "HISS": 0.06, "r²SCAN": 0.0}, "emitted_light_eV": {"HSE06": 0.2, "DD-r²SCAN": 0.44, "HISS": 0.46}, "absorbed_light_that_frees_the_carrier_eV": {"HSE06": 1.72, "DD-r²SCAN": 2.03, "HISS": 2.15, "r²SCAN": 1.47}, "direct_multiphonon_cross_section_at_300_K_cm²": {"HSE06": 1.4e-13, "DD-r²SCAN": 4e-14, "HISS": 3.5e-14, "r²SCAN": 1.8e-13}, "its_range_among_the_hybrids_in_decades": 0.6, "in_HSE06": {"coupling_eV_per_u½Å": 0.027, "coupling_taken_at": "Ge_Ga–v_N(+1)", "Sommerfeld_factor_at_300_K": 15.0, "coefficient_at_300_K_cm³_per_s": 3.6e-06, "cross_section_cm²": {"150 K": 2.6e-13, "450 K": 9.2e-14}, "its_activation_energy_near_300_K_eV": -0.02}}, "hole_capture": {"reaction": "Ge_Ga–v_N(+1) + h⁺ → Ge_Ga–v_N(+2)", "centre": "repulsive", "energy_released_eV": {"HSE06": 2.24, "DD-r²SCAN": 2.44, "HISS": 2.74, "r²SCAN": 1.59}, "Marcus's_barrier_eV": {"HSE06": 0.72, "DD-r²SCAN": 0.84, "HISS": 1.07, "r²SCAN": 0.27}, "emitted_light_eV": {"HSE06": 1.49, "DD-r²SCAN": 1.66, "HISS": 1.91, "r²SCAN": 0.9}, "its_width_at_0_K_eV": {"HSE06": 0.37, "DD-r²SCAN": 0.37, "HISS": 0.38, "r²SCAN": 0.35}, "absorbed_light_that_frees_the_carrier_eV": {"HSE06": 3.02, "DD-r²SCAN": 3.25, "HISS": 3.6, "r²SCAN": 2.33}, "direct_multiphonon_cross_section_at_300_K_cm²": {"HSE06": 1.2e-24, "DD-r²SCAN": "under 1e-24", "HISS": "under 1e-24", "r²SCAN": 4.4e-20}, "in_HSE06": {"coupling_eV_per_u½Å": 0.024, "coupling_taken_at": "Ge_Ga–v_N(+2)", "Sommerfeld_factor_at_300_K": 0.0056, "coefficient_at_300_K_cm³_per_s": 1.2e-17, "cross_section_cm²": {"150 K": "under 1e-24", "450 K": 3.6e-23}}}, "agreement_between_methods": {"the_level_lies": {"in the gap's upper half": "HSE06, DD-r²SCAN, HISS and r²SCAN"}, "the_lower_barrier_on_the_curves_is": {"the electron's": "HSE06, DD-r²SCAN, HISS and r²SCAN"}, "the_electron's_capture_is": {"inverted": "HSE06, DD-r²SCAN, HISS and r²SCAN"}, "the_hole's_capture_is": {"inverted": "HSE06, DD-r²SCAN, HISS and r²SCAN"}, "range_of_λ_among_the_hybrids_as_percent_of_its_mean": 10}, "atoms_in_HSE06": {"orbital_that_takes_the_carrier": "By Löwdin's projections at x = 0.5 and one k-point, which can make like atoms differ, it has 25% on Ge1 (mostly s), 12% on Ga2 (mostly p), 10% on Ga1 (mostly p) and 10% on Ga3 (mostly p), and 4% on the half of the atoms that is furthest from the defect.", "bonds_and_near_distances_that_change_most_Å_from_+2_to_+1": ["Ga2–Ga3 3.526 → 3.144", "Ga3–Ga1 3.521 → 3.149", "Ga2–Ga1 3.462 → 3.108", "N9–Ga3 1.884 → 1.944", "Ga2–N8 1.894 → 1.946", "Ga2–N6 1.902 → 1.953", "N7–Ga1 1.895 → 1.944", "Ga1–N5 1.902 → 1.950", "Ga4–N4 1.988 → 1.948"], "shortest_distances_between_a_vacancy's_neighbours_Å": ["Ga–Ge 3.19 → 3.17 (3.18 in the perfect crystal)", "Ga–Ge 3.20 → 3.19 (3.18 in the perfect crystal)", "Ga–Ge 3.28 → 3.23 (3.18 in the perfect crystal)", "Ga–Ga 3.46 → 3.11 (3.18 in the perfect crystal)", "Ga–Ga 3.52 → 3.15 (3.18 in the perfect crystal)", "Ga–Ga 3.53 → 3.14 (3.18 in the perfect crystal)"], "columns": "atom | place at x = 0, in Å from the defect's middle | move to x = 1, in Å | moments at x = 0 and 1, in μB | Bader charges likewise", "nearest_atoms": ["Ge1 | 0.74 0.43 0.30 | 0.08 0.06 0.04 | 0.00 0.27 | 1.23 1.28", "N1 | 0.84 2.25 -0.28 | 0.05 0.06 0.01 | 0.00 0.06 | -1.66 -1.66", "N2 | 2.36 -0.40 -0.28 | 0.06 0.01 0.01 | 0.00 0.06 | -1.66 -1.66", "N3 | 0.84 0.49 2.22 | 0.05 0.03 0.06 | 0.00 0.07 | -1.66 -1.66", "Ga1 | -2.45 0.58 0.40 | 0.10 -0.14 -0.10 | 0.00 0.09 | 1.51 1.34", "Ga2 | -0.72 -2.42 0.40 | -0.08 0.16 -0.10 | 0.00 0.10 | 1.51 1.33", "N4 | -2.32 -3.16 -0.30 | -0.04 -0.05 -0.01 | 0.00 0.04 | -1.67 -1.67", "N5 | -2.33 0.49 2.30 | 0.02 -0.01 -0.04 | 0.00 0.00 | -1.67 -1.67", "N6 | -0.74 -2.26 2.30 | -0.01 0.02 -0.05 | 0.00 0.00 | -1.67 -1.67", "N7 | -2.33 2.33 -0.31 | 0.02 -0.05 0.00 | 0.00 0.00 | -1.67 -1.67", "N8 | 0.86 -3.19 -0.31 | -0.04 0.04 0.00 | 0.00 0.00 | -1.67 -1.67", "N9 | 0.86 0.50 -2.91 | -0.05 -0.03 0.06 | 0.00 0.00 | -1.67 -1.67", "Ga4 | -2.34 -5.04 0.34 | 0.00 0.00 0.00 | 0.00 0.01 | 1.69 1.69"]}, "curves_in_HSE06": {"columns": "x | Q in u½Å | the cell's energy in eV above its own minimum, of Ge_Ga–v_N(+2) | of Ge_Ga–v_N(+1). Brackets mark a point that the curve leaves out, as one charge's electrons are changing their state there or before it, and a dash one that wasn't obtained.", "points": ["-2.10 | -7.64 | 2.597 | –", "-1.54 | -5.58 | 1.397 | –", "-1.00 | -3.64 | 0.597 | –", "-0.48 | -1.75 | 0.139 | (1.178)", "0.00 | 0.00 | 0.000 | 0.629", "0.25 | 0.91 | 0.038 | 0.362", "0.50 | 1.82 | 0.152 | 0.164", "0.75 | 2.72 | 0.342 | 0.042", "1.00 | 3.63 | 0.608 | 0.000", "1.46 | 5.30 | 1.299 | 0.152", "1.90 | 6.91 | 2.240 | 0.623", "2.33 | 8.45 | 3.417 | 1.433", "2.73 | 9.93 | 4.894 | 2.646"]}, "host_crystal": {"primitive_cell_Å": ["3.1839 0.0000 0.0000", "-1.5920 2.7574 0.0000", "0.0000 0.0000 5.1846"], "supercell_matrix": [[3, -1, 1], [-2, -3, 2], [1, -2, -2]], "nearest_image_Å": 12.6, "means_over_directions_in_r²SCAN": {"optical_permittivity": 5.43, "static_permittivity": 9.95, "mean_longitudinal_optical_phonon_meV": 91}, "masses_of_one_band_and_valley_in_HSE06": {"electron": {"density_of_states": 0.2, "harmonic_mean": 0.2}, "hole": {"density_of_states": 1.4, "harmonic_mean": 0.51}}}, "notes_on_the_results": {"notes_with_values_in_HSE06_unless_they_name_another_method": ["This Ge_Ga–v_N(+1) lies 0.04 eV above the lowest that was found at that charge. The level between the two charges' lowest states is at 2.21 eV from the valence band's edge.", "In the search for starts this pair at +2 lay above its separated parts at every Fermi level, so there it isn't bound, and would last only while they can't move."]}, "run_times": ["HSE06 relaxation and search for lower electronic states in our DFT code, 3 runs (155 atoms): 22 to 27 s each on one H100.", "HSE06 in our DFT code: both charges' relaxations, the points of both curves, and the searches for lower electronic states (155 atoms): 145 s on one H100.", "HSE06 relaxation of the perfect supercell, and band edges in the primitive cell, in our DFT code (156 atoms): 19 s on one H200.", "HSE06 electron–phonon couplings with the band edges in our DFT code (155 atoms): 127 s on one H100.", "DD-r²SCAN in our DFT code: both charges' relaxations, the points of both curves, and the searches for lower electronic states (155 atoms): 191 s on one H100.", "DD-r²SCAN relaxation of the perfect supercell, and band edges in the primitive cell, in our DFT code (156 atoms): 17 s on one H200.", "HISS in our DFT code: both charges' relaxations, the points of both curves, and the searches for lower electronic states (155 atoms): 196 s on one H100.", "HISS relaxation of the perfect supercell, and band edges in the primitive cell, in our DFT code (156 atoms): 28 s on one H200.", "r²SCAN in our DFT code: both charges' relaxations, the points of both curves, and the searches for lower electronic states (155 atoms): 637 s on 32 vCPUs (Intel Xeon 6975P-C).", "r²SCAN relaxation of the perfect supercell, and band edges in the primitive cell, in our DFT code (156 atoms): 12 s on one H200."]}